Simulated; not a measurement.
{"formula": "Na3Tm2ScO6", "space_group": "C2/m", "property": "refractive index and optical absorption", "method": {"name": "r²SCAN by independent particles, moved to HSE06's gap, without excitons, local fields, phonons or spin–orbit coupling", "program": "our DFT code", "known_error": "We have no test with 4f electrons held in the core, and in our tests on 54 other crystals with direct gaps over 1.2 eV, it missed the refractive index measured below the gap by 3% on average."}, "notes": ["The 4f electrons of Tm are held in the core, so every transition from or to them is missing, and the real crystal can absorb light below these onsets.", "The onsets share the error of HSE06's gap. In our tests on 19 crystals other than halides to which it gave over 6 eV, HSE06 missed the measured gap, mostly an edge of absorption, by 0.65 eV on average, and was usually too narrow.", "Coordinates of k are in the reciprocal axes of the conventional cell.", "The remaining notes are on the crystal's structure and ground state.", "Tm is calculated as trivalent, with its 4f electrons held in the core, so their moment and levels are left out. Its PAW file is pslibrary's, regenerated with an added f projector that was set by agreement with VASP.", "Tm's empty 4f level may really lie below the conduction band, and narrow the gap.", "The gap in r²SCAN is usually too narrow, unless a real 4f level lies inside it."], "values": {"refractive_index_at_long_wavelengths": 1.81, "electronic_permittivity": 3.27, "refractive_index_at_589_nm": 1.84, "refractive_index_at_589_nm_by_polarisation": {"perpendicular to the ab plane": 1.77, "along a": 1.87, "along b": 1.87}, "birefringence_at_long_wavelengths": 0.091, "birefringence_at_589_nm": 0.098, "abbe_number": 43, "onset_of_direct_absorption_at_1_per_μm_eV": 6.3, "onset_above_band_gap_eV": 0.16, "onset_of_direct_absorption_at_10_per_μm_eV": 6.51, "direct_absorption_at_589_nm_per_μm": 0, "efficiency_of_an_ideal_solar_cell_0.5_μm_thick_by_direct_absorption_percent": 0.0}, "structure": {"cell": {"a": 5.672, "b": 9.83, "c": 5.766, "beta": 109.06}, "sites": [["Na", "2a", 0, 0, 0], ["Na", "4g", 0, 0.3376, 0], ["Tm", "4h", 0, 0.1668, 0.5], ["Sc", "2d", 0, 0.5, 0.5], ["O", "4i", 0.2461, 0, 0.707], ["O", "8j", 0.2306, 0.3386, 0.7086]], "relaxed_in": "r²SCAN", "starting_structure": "a calculated one from the Alexandria database"}, "ground_state": {"method": "r²SCAN", "program": "our DFT code", "energy_above_hull_meV_per_atom": 10, "magnetic_order_without_4f_moments": "none"}, "notes_on_the_results": {"notes": ["Every transition is moved up by 1.05 eV, which makes the least direct gap 6.16 eV, as in HSE06. That is also its band gap, to within 0.02 eV.", "The transition across r²SCAN's least direct gap, at a point near k = (0, 0.89, 0), is forbidden or nearly so: its Kane energy 2|p|²/m is under 0.01 eV. The first transition at that point whose mean Kane energy is 1 eV or more lies 0.40 eV higher.", "Some polarisation reaches 1 per μm at 6.29 eV, and at 6.43 eV all of them do, a spread of 0.15 eV. The first polarisation lies at 8° from a and the last nearly perpendicular to the ab plane, 86° apart.", "Up to 13 eV, the mean ε₂, smoothed by 0.1 eV, has peaks of 5.6 at 7.1 eV, 4.8 at 9.9 eV and 3.0 at 12.7 eV."]}, "run_times": {"this_property": ["Our DFT code, HSE06 single point with band energies (12 atoms, 36 k-points, bands at 6 k-points): 86 s on 16 vCPUs (Intel Xeon).", "Our DFT code, r²SCAN single point with independent-particle optics (12 atoms, 5×5×5 k-mesh, 98 bands, k·p interpolation between the k-points): 92 s on 4 vCPUs (Intel Xeon).", "Our DFT code, r²SCAN single point with independent-particle optics (12 atoms, 5×5×5 k-mesh, 1 k-point for the optics, 38 empty bands): 33 s on 4 vCPUs (Intel Xeon).", "Together these used 31 vCPU-minutes."]}}